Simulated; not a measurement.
{"material": "rutile TiO₂ with 3 Sn for Ti in 8 formula units, with its cations in a quasi-random order, stress-free", "wanted": "its energy against competing phases", "series": ["rutile TiO₂ with 3 M for Ti in 8 formula units, with its cations in a quasi-random order, stress-free: M changes", "rutile TiO₂ with n times 1 Sn for Ti, with its cations in a quasi-random order, stress-free: the share changes"], "method": "Plane-wave PAW DFT in VASP 6.6.1 (a patched build, r10), at 0 K and without spin, in a neutral periodic cell, Ti₅Sn₃O₁₆. It has a cutoff of 600 eV, mostly the GW potentials, a correction for Pulay stress, and 16 k-points, moved a quarter of a step off Γ. Its cations' order is the one in that cell whose pair correlations are nearest to a random alloy's. The learned potential PET-MAD searched for distortions from 34 shaken starts, and PBEsol relaxed its lowest 2 minima and went on from the lowest. As the cell repeats, its added Sn atoms form endless rows of sites under 4.7 Å apart. Each functional relaxed the atoms and the lattice itself, and went on downhill wherever a vibration at Γ was unstable, alone or with a strain, whose stiffness was taken from the learned potential. So only distortions with this cell's period were tried. Each other phase has its own search and relaxations, in a cell and on a k-mesh of its own. The α-PbO₂-type and brookite cells had no test of their vibrations in DFT. HSE06's energies are for the r²SCAN+rVV10 structures, as PBEsol's on a fine k-mesh plus the hybrid's change from it on a coarse one.", "definitions": "A formula unit is that of the undoped host, TiO₂, with its share of any added or missing atoms. Energies have no zero-point or thermal part, and no surfaces. A cell's framework is the bonds of the cations on Ti's sites, up to 1.3 times each one's mean length. The cell counts as its phase while it keeps most of the ideal framework's bonds, gains few others, and keeps roughly its shape, so it may be tilted, distorted, or rebuilt around a dopant. Coordinations are Hoppe's effective ones. Other compounds of these elements, which weren't tried, may lie lower.", "known_errors": ["Against measurements, where the first method is judged by marks that were set beforehand.", "The enthalpy from undoped rutile to anatase, brookite and α-PbO₂-type TiO₂, in r²SCAN+rVV10, PBEsol, the LDA and HSE06: 3 changes are off by 169%, 287%, 240% and 305% of their mean size (mark 50%); the sign is right in 0, 0, 0 and 0 of 3 (mark 100%). That misses.", "No energy of splitting has a check against measurements.", "Every method here puts undoped anatase, brookite and α-PbO₂-type TiO₂ below rutile, though all three are measured to lie above it.", "In four cases, finer k-meshes moved these energies by up to 1.5 meV per formula unit (6% of that difference), and HSE06's by up to 4 meV (1% of that one).", "A doped cell is one arrangement, and not an average over them. So the arrangement, and the cell's shape, can decide the sign of a change, and of a trend with the share.", "The learned potential slightly favours polar forms. Of the first 135 cells that were searched again from another seed, two ended lower, by 1 and 4 meV per formula unit. "], "a_formula_unit_could_split_into": {"rutile TiO₂": 0.625, "rutile SnO₂": 0.375}, "the anatase phase's energy over the rutile one's, in meV per formula unit": {"r²SCAN+rVV10": 93.5, "PBEsol": 20.2, "LDA": 54.9, "HSE06": -1.1, "methods_agree_on_the_sign": "too close to tell"}, "the α-PbO₂-type phase's energy over the rutile one's, in meV per formula unit": {"r²SCAN+rVV10": -26.0, "PBEsol": -23.7, "LDA": -31.3, "HSE06": -5.8, "methods_agree_on_the_sign": "yes"}, "the brookite phase's energy over the rutile one's, in meV per formula unit": {"r²SCAN+rVV10": 54.3, "PBEsol": 25.5, "LDA": 37.1, "HSE06": 27.4, "methods_agree_on_the_sign": "yes"}, "its energy over the compounds into which it could split, in meV per formula unit": {"r²SCAN+rVV10": 81.7, "PBEsol": 84.6, "LDA": 91.6, "HSE06": 80.6, "methods_agree_on_the_sign": "yes"}, "changes": {"from": "rutile TiO₂, stress-free", "the anatase phase's energy over the rutile one's, in meV per formula unit": {"r²SCAN+rVV10": 97.8, "PBEsol": 83.0, "LDA": 89.5, "HSE06": 90.2, "methods_agree_on_the_sign": "yes"}, "the α-PbO₂-type phase's energy over the rutile one's, in meV per formula unit": {"r²SCAN+rVV10": 0.6, "PBEsol": -1.3, "LDA": -2.8, "HSE06": 0.4, "methods_agree_on_the_sign": "too close to tell"}, "the brookite phase's energy over the rutile one's, in meV per formula unit": {"r²SCAN+rVV10": 70.0, "PBEsol": 66.8, "LDA": 68.5, "HSE06": 68.2, "methods_agree_on_the_sign": "yes"}}, "each_phase_in_r²SCAN+rVV10": {"rutile": {"space_group": "Imm2", "a_b_c_A": [4.656, 4.656, 3.045], "volume_per_formula_unit_A3": 33.01, "mean_bond_A_and_coordination": {"Ti": [1.959, 5.8], "Sn": [2.046, 6.0]}, "framework's_bonds": {"ideal": 48, "lost": 0, "new": 0}, "largest_shift_from_an_ideal_site_A": 0.14, "HSE06_gap_eV": 3.57}, "anatase": {"space_group": "P2", "a_b_c_A": [3.839, 3.839, 9.948], "volume_per_formula_unit_A3": 36.65, "mean_bond_A_and_coordination": {"Sn": [2.043, 6.0], "Ti": [1.955, 5.9]}, "framework's_bonds": {"ideal": 48, "lost": 0, "new": 0}, "largest_shift_from_an_ideal_site_A": 0.11, "HSE06_gap_eV": 3.98}, "α-PbO₂-type": {"space_group": "P1", "a_b_c_A": [4.623, 5.611, 4.997], "volume_per_formula_unit_A3": 32.4, "mean_bond_A_and_coordination": {"Sn": [2.046, 5.9], "Ti": [1.945, 5.4]}, "framework's_bonds": {"ideal": 48, "lost": 0, "new": 0}, "largest_shift_from_an_ideal_site_A": 0.13, "HSE06_gap_eV": 4.38}, "brookite": {"space_group": "P1", "a_b_c_A": [9.348, 5.544, 5.269], "volume_per_formula_unit_A3": 34.13, "mean_bond_A_and_coordination": {"Ti": [1.954, 5.8], "Sn": [2.045, 6.0]}, "framework's_bonds": {"ideal": 48, "lost": 0, "new": 0}, "largest_shift_from_an_ideal_site_A": 0.14, "HSE06_gap_eV": 4.3}, "rutile TiO₂": {"space_group": "P4_2/mnm", "a_b_c_A": [4.584, 4.584, 2.951], "volume_per_formula_unit_A3": 31.0, "mean_bond_A_and_coordination": {"Ti": [1.954, 6.0]}, "framework's_bonds": {"ideal": 48, "lost": 0, "new": 0}, "largest_shift_from_an_ideal_site_A": 0.0, "HSE06_gap_eV": 3.4}, "rutile SnO₂": {"space_group": "P4_2/mnm", "a_b_c_A": [4.747, 4.747, 3.201], "volume_per_formula_unit_A3": 36.07, "mean_bond_A_and_coordination": {"Sn": [2.061, 6.0]}, "framework's_bonds": {"ideal": 48, "lost": 0, "new": 0}, "largest_shift_from_an_ideal_site_A": 0.01, "HSE06_gap_eV": 2.91}}, "run_times": ["a search with the learned potential PET-MAD, 6 runs (24 atoms): 56 to 80 s each on 16 vCPUs (AMD EPYC, Intel Xeon).", "PBEsol relaxation in VASP, 15 runs (24 atoms): 82 to 585 s each on 16 vCPUs (AMD EPYC, Intel Xeon).", "PBEsol forces on displaced atoms in VASP, 18 runs (24 atoms): 512 to 1,685 s each on 16 vCPUs (AMD EPYC, Intel Xeon).", "r²SCAN+rVV10 relaxation in VASP, 7 runs (24 atoms): 294 to 1,492 s each on 16 vCPUs (AMD EPYC).", "PBEsol permittivity and Born charges by perturbation theory in VASP, 5 runs (24 atoms): 725 to 1,805 s each on 16 vCPUs (AMD EPYC).", "r²SCAN+rVV10 forces on displaced atoms in VASP, 11 runs (24 atoms): 458 to 1,252 s each on 16 vCPUs (AMD EPYC, Intel Xeon).", "r²SCAN+rVV10 relaxation under constant forces in VASP, 2 runs (24 atoms): 1,274 to 1,612 s each on 16 vCPUs (AMD EPYC).", "r²SCAN+rVV10 levels on a fine mesh in VASP (24 atoms): 524 s on 16 vCPUs (AMD EPYC).", "PBEsol relaxation under constant forces in VASP, 2 runs (24 atoms): 445 to 450 s each on 16 vCPUs (AMD EPYC).", "PBEsol levels on a fine mesh in VASP, 7 runs (24 atoms): 218 to 533 s each on 16 vCPUs (AMD EPYC, Intel Xeon).", "LDA relaxation in VASP, 6 runs (24 atoms): 75 to 877 s each on 16 vCPUs (AMD EPYC, Intel Xeon).", "LDA forces on displaced atoms in VASP, 5 runs (24 atoms): 286 to 1,207 s each on 16 vCPUs (AMD EPYC, Intel Xeon).", "LDA permittivity and Born charges by perturbation theory in VASP (24 atoms): 1,414 s on 16 vCPUs (AMD EPYC).", "LDA relaxation under constant forces in VASP, 2 runs (24 atoms): 287 to 1,016 s each on 16 vCPUs (AMD EPYC).", "LDA levels on a fine mesh in VASP (24 atoms): 345 s on 16 vCPUs (AMD EPYC).", "HSE06 single point in VASP, 6 runs (24 atoms): 597 to 984 s each on 32 vCPUs (AMD EPYC, Intel Xeon).", "dielectric-dependent hybrid single point in VASP (24 atoms): 585 s on 32 vCPUs (AMD EPYC).", "r²SCAN+rVV10 permittivity and Born charges in finite fields in VASP (24 atoms): 2,165 s on 32 vCPUs (Intel Xeon)."]}